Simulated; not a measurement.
{"formula": "Ca2RhSbO6", "space_group": "P2_1/c", "property": "electric field gradients and quadrupole couplings", "method": {"name": "r²SCAN", "program": "dft", "known_error": "In our tests on 74 crystals, 83 quadrupole couplings of various elements lay typically 10% from the measured ones, and within 25% four times in five, though small ones can be far off."}, "notes": ["The gradients are for atoms at rest. Vzz is the tensor's principal value of largest size. A coupling is the size of eQVzz/h, for the isotope's tabulated quadrupole moment Q (Stone, IAEA, INDC(NDS)-0833, 2021). A site's number counts its element's sites in the structure's order.", "Spin–orbit coupling is left out, which can move the gradients at and beside Sb. In our tests it moved some heavy elements' by next to nothing, and Bi's in Bi₂Se₃ by over half.", "The remaining notes are on the crystal's structure and ground state.", "In our tests on compounds of Rh, Ir, Pd, Pt or Au with oxygen or a halogen, the gap in r²SCAN was typically 30 to 50% narrower than HSE06's, which may itself be too wide."], "caution": "Some of these results are doubtful; see the notes after them.", "structure": {"cell": {"a": 5.426, "b": 5.597, "c": 9.377, "beta": 124.48}, "sites": [["Ca", "4e", 0.2317, 0.0582, 0.7482], ["Rh", "2a", 0, 0, 0], ["Sb", "2d", 0.5, 0, 0.5], ["O", "4e", 0.1517, 0.1952, 0.4496], ["O", "4e", 0.2524, 0.7076, 0.445], ["O", "4e", 0.3572, 0.0344, 0.2539]], "relaxed_in": "r²SCAN", "starting_structure": "a calculated one from the Alexandria database"}, "values": {"sites": {"Ca": {"Vzz_1e21_V_per_m2": -2.58, "asymmetry": 0.26, "isotope": "43Ca", "quadrupole_coupling_size_MHz": 2.54, "highest_NQR_line_MHz": 0.542}, "Rh": {"Vzz_1e21_V_per_m2": 0.64, "asymmetry": 0.87}, "Sb": {"Vzz_1e21_V_per_m2": -2.16, "asymmetry": 0.13, "Vzz_axis": "at 34° to its shortest bond (to O)", "isotope": "121Sb", "quadrupole_coupling_size_MHz": 28.3, "highest_NQR_line_MHz": 8.47}, "O1": {"Vzz_1e21_V_per_m2": 12.2, "asymmetry": 0.18, "isotope": "17O", "quadrupole_coupling_size_MHz": 7.53, "highest_NQR_line_MHz": 2.25}, "O2": {"Vzz_1e21_V_per_m2": 12.2, "asymmetry": 0.2, "isotope": "17O", "quadrupole_coupling_size_MHz": 7.53, "highest_NQR_line_MHz": 2.24}, "O3": {"Vzz_1e21_V_per_m2": 12.1, "asymmetry": 0.35, "isotope": "17O", "quadrupole_coupling_size_MHz": 7.5, "highest_NQR_line_MHz": 2.2}}}, "ground_state": {"method": "r²SCAN", "program": "dft", "energy_above_hull_meV_per_atom": 26, "magnetic_order": "none"}, "notes_on_the_results": {"notes": ["Among the atoms of Sb, Vzz lies along 2 different directions.", "By Löwdin's projections, Sb's p orbital along the axis of Vzz holds 0.61 electrons, and the two across it 0.60 each on average. These counts move charge from anions to cations, so they compare only between sites with like neighbours, and to about 0.03 electron. In our tests an imbalance of under 0.2 electron followed the gradient poorly.", "Where the asymmetry is near 1, Vzz's sign and axis say little."]}, "run_times": {"this_property": ["r²SCAN single point with electric field gradients (20 atoms, 168 k-points): 8 s on 16 vCPUs (AMD EPYC).", "r²SCAN single point (20 atoms, 168 k-points): 14 s on 16 vCPUs (AMD EPYC).", "Together these used 5.9 vCPU-minutes."]}}